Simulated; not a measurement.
{"formula": "Sr2(CN2)I2", "space_group": "C2/m", "property": "spin–orbit splittings at the band edges", "method": {"name": "r²SCAN with spin–orbit coupling", "program": "dft", "known_error": "In our tests on 11 semiconductors with no atom heavier than tellurium, r²SCAN's split-off energies were typically 5% under the measured ones (in Carrier and Wei, arXiv:cond-mat/0403409), while its gaps are usually too narrow, and its spin splittings have had only one test against measurement (Sakano et al., arXiv:1205.3005)."}, "notes": ["The bands, and so the gap, were made self-consistent with spin–orbit coupling, with no atom moved.", "The crystal has an inversion, which with time reversal keeps every level twofold, so no band's spins are split.", "Coordinates of k are in the reciprocal axes of the conventional cell.", "The remaining notes are on the crystal's structure and ground state.", "The gap in r²SCAN+rVV10 is typically 20 to 30% too narrow, by our tests.", "With spin–orbit coupling a gap in r²SCAN+rVV10 is usually too narrow, so it needn't be nearer the real one than the gap without."], "values": {"r²SCAN_gap_without_the_coupling_eV": 4.51, "r²SCAN_gap_with_the_coupling_eV": 4.39, "valence_top_at": "near k = (0.67, 0, −0.25)", "conduction_bottom_at": "Γ", "valence_spin_splitting_meV": 0, "valence_spin_splitting_coefficient_α_eV_Å": 0, "conduction_spin_splitting_meV": 0, "conduction_spin_splitting_coefficient_α_eV_Å": 0}, "structure": {"cell": {"a": 9.897, "b": 4.367, "c": 8.925, "beta": 95.8}, "sites": [["Sr", "4i", 0.3166, 0, 0.1774], ["C", "2a", 0, 0, 0], ["N", "4i", 0.1164, 0, 0.9626], ["I", "4i", 0.3705, 0, 0.6606]], "relaxed_in": "r²SCAN+rVV10", "starting_structure": "a calculated one from the Open Quantum Materials Database"}, "ground_state": {"method": "r²SCAN+rVV10", "program": "dft", "energy_above_hull_meV_per_atom": 0, "magnetic_order": "none"}, "notes_on_the_results": {"notes": ["Without the coupling, neither edge is a threefold level that lies clear of the other bands, so no split-off energy is given."]}, "run_times": {"this_property": ["r²SCAN single point, 2 runs (7 atoms): 6 s (48 k-points) and 12 s (225 k-points) on 4 vCPUs.", "r²SCAN single point with band energies, 2 runs (7 atoms, 48 k-points): 7 s (bands at 15 k-points) and 14 s (bands at 107 k-points) on 4 vCPUs (AMD EPYC).", "r²SCAN+SOC single point with band energies (7 atoms, 48 k-points, with a search for the band edges over many further k-points): 9 s on 16 vCPUs (AMD EPYC).", "Together these used 5.0 vCPU-minutes."]}}